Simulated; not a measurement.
{"formula": "K2EuMgSb2", "space_group": "Pmc2_1", "property": "orbital make-up of the electronic states", "method": {"name": "r²SCAN+rVV10, with Löwdin's projections of the states", "program": "our DFT code", "known_error": "In our tests on 61 crystals, our DFT code and VASP agreed within 0.05 eV on a centre and 1 point on a share nine times in ten, but another choice of orbitals often changes a share by 10 to 60% of itself, and typically moves a centre by 0.1 eV, or by 0.3 for an early metal's d and 0.7 for a metal's p."}, "notes": ["Our DFT code projects the states on free atoms' orbitals, made orthogonal by Löwdin's method, and our own script averages over energy, so counts and shares are approximate.", "A shell's centre is the mean energy of the middle 80% of its filled states, over all its element's atoms, and its marks are the means around their 10% and 90% points. Its count includes its share of the bonds, so a formally empty shell has one too.", "Energies are from the valence-band top, and states are counted down to −12 eV, or −17 for K 3p, Eu 5d, Sb 5s and Sb 5p. A shell may have gaps between its marks, so its centre is a mean and needn't be a level. Weight in a distant band can pull a mark far out, and the centre too.", "The shares of the highest filled and the lowest empty state are means over any states that are degenerate with them. Those within 0.3 eV can differ, since a flatter band nearby can outweigh that state.", "The rest of the states lies in shells that aren't named, such as most elements' outer s, or in no orbital, as between the atoms. Most metals' empty p shells aren't projected on, so their neighbours' counts and shares take in part of that weight.", "The d shell of Eu is wide enough to take in part of the neighbours' states, so its weight in the filled states can be too high.", "These states are calculated without spin–orbit coupling, which would split Eu 4f and Sb 5p, and could mix or swap the make-up of the band edges.", "The remaining notes are on the crystal's structure and ground state.", "r²SCAN can make the volume of a compound of divalent Eu 5% too small.", "r²SCAN puts europium's filled 4f states too high, so the real gap may be much wider than r²SCAN's.", "The ground state's two gaps alone don't show whether spin–orbit coupling has inverted the bands.", "r²SCAN+rVV10 can choose the wrong magnetic order, or give one to a crystal that really has none."], "caution": "The crystal's structure or ground state is in some doubt; see the notes after the results.", "structure": {"cell": {"a": 4.954, "b": 9.786, "c": 8.032}, "sites": [["K", "2a", 0, 0.1594, 0], ["K", "2b", 0.5, 0.0756, 0.304], ["Eu", "2a", 0, 0.4559, 0.3312], ["Mg", "2b", 0.5, 0.3263, 0.6747], ["Sb", "2a", 0, 0.1919, 0.581], ["Sb", "2b", 0.5, 0.3925, 0.0441]], "relaxed_in": "r²SCAN+rVV10", "starting_structure": "a calculated one, made by putting other elements into a structure from the Materials Project or the Crystallography Open Database and relaxing it with the learned potential PET-OMat"}, "values": {"filled_shells": {"K 3p": {"electrons_per_atom": 6.0, "centre_eV": -15.9, "lower_mark_eV": -16.2, "upper_mark_eV": -15.6}, "Eu 5d": {"electrons_per_atom": 1.5, "centre_eV": null, "lower_mark_eV": null, "upper_mark_eV": -1.5}, "Eu 4f": {"electrons_per_atom": 7.0, "centre_eV": -0.19, "lower_mark_eV": -0.2, "upper_mark_eV": -0.1}, "Sb 5s": {"electrons_per_atom": 1.6, "centre_eV": -9.24, "lower_mark_eV": -9.6, "upper_mark_eV": -8.2}, "Sb 5p": {"electrons_per_atom": 4.5, "centre_eV": -2.31, "lower_mark_eV": -3.7, "upper_mark_eV": -1.5}}, "shares_within_0.3_eV_of_the_valence_band_top_percent": {"Eu 4f": 98, "Sb 5p": 1, "Eu 5d": 1, "the rest": 1}, "shares_within_0.3_eV_of_the_conduction_band_bottom_percent": {"Eu 5d": 44, "Eu 4f": 13, "Sb 5p": 12, "Sb 5s": 3, "the rest": 28}, "shares_of_the_highest_filled_state_percent": {"Eu 4f": 83, "Sb 5p": 13, "Eu 5d": 1, "the rest": 2}, "shares_of_the_lowest_empty_state_percent": {"Eu 4f": 37, "Eu 5d": 18, "Sb 5p": 15, "Sb 5s": 4, "the rest": 26}, "other_spins_edge_below_the_valence_band_top_eV": 0.96, "other_spins_edge_above_the_conduction_band_bottom_eV": 0.06, "top_and_bottom_have_opposite_spins": false}, "ground_state": {"method": "r²SCAN+rVV10", "program": "our DFT code", "energy_above_hull_meV_per_atom": 1, "magnetic_order": "ferromagnetic", "kind_of_order_is_decided_in_this_method": false}, "notes_on_the_results": {"notes": ["Part of Eu 5d lies far down, among the s bands, which pull its lower mark down to −9.2 eV, and can pull its centre too, which comes out at −3.33 eV, so neither is given as a value.", "The highest energy at which K 3p holds most of the states is −15.58 eV, and the next band begins 5.60 eV above that.", "The remaining notes are on the crystal's structure and ground state.", "The magnetic order is undecided, since the lowest states are too close to rank with confidence."]}, "run_times": {"this_property": ["Our DFT code, r²SCAN+rVV10 single point with density of states (12 atoms, 72 k-points, 462-point k-mesh for the density of states, spin-polarised): 3.2 min on 16 vCPUs (Intel Xeon)."]}}